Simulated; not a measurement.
{"material": "amorphous Si₁O₁.₂₂N₀.₅₂ on monolayer WS₂", "family": "amorphous insulators on monolayer channels", "design": {"channel": "WS2", "host": "Si", "guest": null, "share": 0.2, "nitrogen": 0.3}, "what": "one periodic stack of amorphous Si₁O₁.₂₂N₀.₅₂ and monolayer WS₂, with two interfaces", "formula": "W12H8N26O61S24Si48", "method": "A stack is periodic, with one perfect trigonal prismatic sheet of 12 formula units between the two faces of a film of the insulator. The film was melted and quenched alone by the learned potential PET-MAD, with every mass set to 25 u, and four hydrogens on each face, which extra anions balance (two H₂O in an oxide). Restraints kept it within 21 Å, the anions apart, and each hydrogen on an anion near its face. That potential, with D3's dispersion, laid the sheet on the film and set the stack's height. Then r²SCAN+rVV10 relaxed its atoms for up to about eight steps at Γ, and r²SCAN at one other k-point lined up the sheet and the film's middle by the potentials at their atoms. The insulator's edges are medians over 6 cells of the glass alone, which PET-MAD quenched and r²SCAN relaxed. They are from PBE0 with 1/ε∞ of exact exchange, in one snapshot of PET-MAD's zero-point and 300 K vibrations. The sheet is cut from the 2H crystal, as r²SCAN+rVV10 relaxes that. Its edges are the free sheet's in HSE06, each moved as spin–orbit coupling moves r²SCAN's. The code is our DFT code, but for the crystal, the spin–orbit shifts and the glass's ε∞, which are VASP's.", "check_against_measurements": {"summary": "This method failed its check, against 20 barriers for holes by photoemission on MoS₂ and WS₂ of one or more layers. A change of insulator was 1.31 eV off (root mean square), where 0.5 was allowed and predicting no change gives 1.28. The values were 1.0 eV off, and the worst, one each of TiO₂ and ZnO, 2.5 eV. Three changes of channel on silica were 0.95 eV off, against 0.57. Six conduction edges by internal photoemission were from 0.4 eV too low to 1.4 eV too high. These figures are from before hydrogen was tethered to the anions in the melt. The channel's gap, which the barrier for electrons subtracts, is unchecked, as are the density, the permittivity and the bonds.", "properties": {}}, "caveats": ["The barriers rest on the dipoles of the film's faces, which the potential and the assumed amount of hydrogen set, and the standard errors leave that out. The potential feels no long-range field, and nothing keeps a film unpolarised. So a stack's barriers are for the film's middle, between faces whose own can differ by 2 eV. An insulator that is grown on a sheet may meet it quite differently, and its screening of the sheet's gap isn't included.", "A stack has a gap if r²SCAN gives it over 0.3 eV at its one k-point. The others are averaged in, and the mean is unsound if they are the majority.", "By our own rule, a cell is partly crystallised if its cations' strongest Bragg peak is over half a perfect crystal's. Glassy ones have 0.15 to 0.4 of it, and some lie between.", "The hybrid's gaps of these glasses can miss those of real films by about 2 eV either way. Silica's is 9.9 eV against a measured 8.9 (Afanas'ev and Stesmans, 2000).", "The quick quench leaves defects in some films, such as molecules of water, or silicon with under four anions."], "against_photoemission": "This very pair wasn't compared. In the check's SiO₂ on monolayer WS₂, the barrier for holes is 0.97 eV above one group's measured value. In the check's SiO₂ on multilayer WS₂, the insulator's conduction edge over the channel's valence edge is 0.59 eV above one group's measured value, and the barrier for holes is 0.85 eV above one group's measured value. Nitrogen moves the valence edge, and this design may miss by another amount.", "this_stack": {"electron_barrier_ev": 1.434, "hole_barrier_ev": 3.05, "r2scan_gap_at_one_k_point_ev": 1.975}, "mean_of_all_stacks": {"electron_barrier_ev": 2.387, "hole_barrier_ev": 2.098, "percent_with_a_gap": 56.25}, "partly_crystallised": false, "strongest_bragg_peak_of_the_cations": 0.343, "closest_pair_across_without_hydrogen": {"atoms": "S–O", "angstrom": 2.75}, "hydrogens_on_no_anion": 0, "oxygens_with_two_or_more_hydrogens": 0, "silicons_with_under_four_anions": 2, "quench_ps": 14.4, "structure_from_learned_potential": {"lattice_angstrom": [[10.97, 0.0, 0.0], [-5.485, 9.5, 0.0], [0.0, 0.0, 26.813]], "sites_fractional": [["W", 0.1599, 0.6578, 0.0596], ["S", 0.8267, 0.3239, 0.0009], ["S", 0.8264, 0.3243, 0.1174], ["W", 0.3264, 0.9915, 0.0596], ["S", 0.9934, 0.6589, 0.0014], ["S", 0.9932, 0.657, 0.1177], ["W", 0.1597, 0.1577, 0.0599], ["S", 0.825, 0.823, 0.0026], ["S", 0.8268, 0.8257, 0.1185], ["W", 0.3265, 0.4913, 0.0602], ["S", 0.993, 0.1572, 0.0017], ["S", 0.9931, 0.1581, 0.1181], ["W", 0.4931, 0.8249, 0.0599], ["S", 0.1605, 0.4911, 0.0015], ["S", 0.1597, 0.4918, 0.118], ["W", 0.4929, 0.3238, 0.0597], ["S", 0.1592, 0.9909, 0.0021], ["S", 0.1601, 0.9917, 0.1182], ["W", 0.6598, 0.6578, 0.0606], ["S", 0.3262, 0.3249, 0.002], ["S", 0.3268, 0.3244, 0.1182], ["W", 0.8264, 0.991, 0.0599], ["S", 0.4936, 0.6579, 0.0021], ["S", 0.493, 0.6586, 0.1183], ["W", 0.6597, 0.1578, 0.0593], ["S", 0.3268, 0.8247, 0.0014], ["S", 0.326, 0.8252, 0.1176], ["W", 0.8272, 0.4906, 0.0593], ["S", 0.4928, 0.158, 0.0011], ["S", 0.4934, 0.1577, 0.1177], ["W", 0.9928, 0.8244, 0.0602], ["S", 0.6599, 0.4914, 0.0017], ["S", 0.6607, 0.4902, 0.1177], ["W", 0.9934, 0.3244, 0.0596], ["S", 0.6601, 0.9906, 0.0014], ["S", 0.6597, 0.992, 0.1179], ["O", 0.6572, 0.4123, 0.6783], ["O", 0.3902, 0.8835, 0.6162], ["Si", 0.097, 0.9352, 0.7807], ["Si", 0.8923, 0.9485, 0.8649], ["O", 0.6938, 0.8227, 0.7161], ["Si", 0.0485, 0.1311, 0.3209], ["O", 0.794, 0.1884, 0.4056], ["N", 0.7996, 0.4014, 0.7656], ["O", 0.879, 0.4903, 0.5298], ["O", 0.0326, 0.3588, 0.7693], ["Si", 0.7463, 0.7248, 0.4952], ["Si", 0.5071, 0.4053, 0.6794], ["Si", 0.9472, 0.7244, 0.7366], ["O", 0.2018, 0.2167, 0.4926], ["Si", 0.3577, 0.723, 0.3754], ["Si", 0.6479, 0.902, 0.6765], ["O", 0.5243, 0.2711, 0.803], ["O", 0.5788, 0.811, 0.6255], ["O", 0.9702, 0.9626, 0.9184], ["O", 0.1288, 0.2993, 0.6013], ["O", 0.6608, 0.3298, 0.219], ["O", 0.1754, 0.7421, 0.2545], ["O", 0.6949, 0.538, 0.3326], ["O", 0.4108, 0.9409, 0.4902], ["N", 0.0077, 0.0487, 0.2644], ["Si", 0.5063, 0.5398, 0.5022], ["O", 0.3254, 0.0318, 0.6523], ["Si", 0.7635, 0.2966, 0.4401], ["N", 0.4143, 0.3668, 0.6227], ["N", 0.4566, 0.3726, 0.5173], ["O", 0.4069, 0.2838, 0.7181], ["O", 0.0051, 0.9785, 0.5204], ["Si", 0.7193, 0.6401, 0.8213], ["Si", 0.6494, 0.3761, 0.3466], ["Si", 0.4808, 0.1096, 0.5013], ["N", 0.2436, 0.1534, 0.893], ["O", 0.7793, 0.0551, 0.6593], ["Si", 0.4756, 0.304, 0.5726], ["Si", 0.7955, 0.7049, 0.3251], ["O", 0.3291, 0.4148, 0.327], ["O", 0.2059, 0.3136, 0.8172], ["O", 0.9563, 0.1827, 0.5239], ["O", 0.3533, 0.3304, 0.4149], ["Si", 0.055, 0.8612, 0.5197], ["O", 0.7607, 0.7794, 0.2757], ["O", 0.0221, 0.3393, 0.8729], ["N", 0.9831, 0.0994, 0.4318], ["O", 0.7354, 0.33, 0.3098], ["O", 0.2569, 0.0857, 0.7828], ["O", 0.3832, 0.7152, 0.5496], ["N", 0.07, 0.7604, 0.7838], ["O", 0.38, 0.7111, 0.22], ["Si", 0.4168, 0.7456, 0.6076], ["Si", 0.2742, 0.4013, 0.6315], ["N", 0.7839, 0.6616, 0.7607], ["Si", 0.1853, 0.6924, 0.7801], ["O", 0.2323, 0.5575, 0.3785], ["Si", 0.2961, 0.9707, 0.5933], ["Si", 0.7729, 0.1971, 0.6443], ["O", 0.7098, 0.4975, 0.8449], ["O", 0.2236, 0.3882, 0.691], ["Si", 0.7976, 0.3733, 0.2532], ["Si", 0.353, 0.2656, 0.4694], ["O", 0.7936, 0.7745, 0.857], ["Si", 0.2377, 0.5448, 0.6917], ["O", 0.881, 0.2903, 0.2397], ["Si", 0.9332, 0.1861, 0.3891], ["O", 0.3303, 0.841, 0.7879], ["O", 0.9095, 0.5414, 0.2486], ["Si", 0.8759, 0.2999, 0.7494], ["O", 0.6251, 0.6612, 0.54], ["Si", 0.6935, 0.3559, 0.8171], ["N", 0.0333, 0.0066, 0.8222], ["O", 0.6028, 0.1399, 0.6444], ["Si", 0.7342, 0.1016, 0.8271], ["O", 0.3631, 0.5425, 0.4873], ["N", 0.9678, 0.7727, 0.3075], ["N", 0.4149, 0.1249, 0.5592], ["Si", 0.6341, 0.7225, 0.4168], ["O", 0.5349, 0.5565, 0.6995], ["N", 0.0515, 0.2845, 0.3434], ["Si", 0.8601, 0.9351, 0.4105], ["O", 0.3155, 0.8252, 0.4045], ["O", 0.9894, 0.8097, 0.2167], ["Si", 0.7562, 0.336, 0.5495], ["O", 0.6863, 0.3542, 0.4034], ["N", 0.1875, 0.5772, 0.8243], ["O", 0.0175, 0.8956, 0.7255], ["O", 0.7241, 0.2434, 0.8463], ["O", 0.1855, 0.5166, 0.2822], ["N", 0.6199, 0.5908, 0.4528], ["Si", 0.0156, 0.5169, 0.4971], ["N", 0.1044, 0.4601, 0.5351], ["Si", 0.4597, 0.0124, 0.6693], ["O", 0.8889, 0.0372, 0.3525], ["O", 0.1959, 0.1455, 0.341], ["Si", 0.0146, 0.7066, 0.2571], ["Si", 0.1146, 0.3971, 0.8226], ["N", 0.6674, 0.2288, 0.4959], ["Si", 0.641, 0.6696, 0.7404], ["N", 0.8452, 0.2746, 0.5874], ["Si", 0.9296, 0.8684, 0.2612], ["N", 0.5112, 0.9098, 0.7044], ["N", 0.1866, 0.6314, 0.7231], ["O", 0.8919, 0.7287, 0.5071], ["Si", 0.0101, 0.3054, 0.5656], ["O", 0.1441, 0.8816, 0.4663], ["N", 0.7792, 0.7801, 0.3779], ["O", 0.9299, 0.417, 0.4491], ["O", 0.5019, 0.7307, 0.3952], ["O", 0.5729, 0.6312, 0.7971], ["Si", 0.1806, 0.164, 0.8398], ["O", 0.9224, 0.6123, 0.6923], ["Si", 0.4782, 0.944, 0.7637], ["Si", 0.1991, 0.4459, 0.3337], ["O", 0.4617, 0.0783, 0.7351], ["Si", 0.2816, 0.6854, 0.2679], ["N", 0.3135, 0.5818, 0.6341], ["N", 0.1776, 0.6615, 0.4813], ["O", 0.4049, 0.1544, 0.458], ["O", 0.377, 0.7638, 0.3167], ["O", 0.6452, 0.3646, 0.58], ["O", 0.5725, 0.9831, 0.8123], ["Si", 0.2616, 0.8326, 0.4609], ["N", 0.7441, 0.8595, 0.4593], ["Si", 0.0354, 0.1188, 0.493], ["N", 0.1458, 0.8617, 0.5684], ["Si", 0.3428, 0.2915, 0.3563], ["N", 0.8592, 0.3277, 0.687], ["Si", 0.8054, 0.4478, 0.7037], ["O", 0.4795, 0.2844, 0.339], ["N", 0.8194, 0.0493, 0.8623], ["Si", 0.414, 0.1859, 0.7603], ["Si", 0.2642, 0.5932, 0.5152], ["O", 0.7878, 0.1403, 0.7677], ["H", 0.4698, 0.7174, 0.2249], ["H", 0.6714, 0.3831, 0.189], ["H", 0.0815, 0.0961, 0.2372], ["H", 0.9819, 0.3477, 0.2418], ["H", 0.9587, 0.2363, 0.8768], ["H", 0.2273, 0.6219, 0.8578], ["H", 0.3217, 0.2412, 0.9091], ["H", 0.0742, 0.0266, 0.9166]]}, "structure_after_r2scan": {"lattice_angstrom": [[10.97, 0.0, 0.0], [-5.485, 9.5, 0.0], [0.0, 0.0, 26.813]], "sites_fractional": [["W", 0.159, 0.6574, 0.0597], ["S", 0.826, 0.3236, 0.0009], ["S", 0.8262, 0.3241, 0.118], ["W", 0.3256, 0.9909, 0.0599], ["S", 0.9923, 0.658, 0.0011], ["S", 0.9924, 0.6564, 0.118], ["W", 0.1586, 0.1572, 0.06], ["S", 0.8231, 0.8218, 0.0023], ["S", 0.8254, 0.8246, 0.1189], ["W", 0.3256, 0.4908, 0.0604], ["S", 0.9922, 0.1574, 0.0015], ["S", 0.9921, 0.1575, 0.1187], ["W", 0.4923, 0.8242, 0.0601], ["S", 0.1596, 0.4906, 0.0013], ["S", 0.1586, 0.4911, 0.1186], ["W", 0.4919, 0.3232, 0.0601], ["S", 0.1587, 0.99, 0.002], ["S", 0.159, 0.9909, 0.1186], ["W", 0.6584, 0.6572, 0.0606], ["S", 0.3255, 0.3245, 0.002], ["S", 0.3253, 0.3235, 0.1188], ["W", 0.8253, 0.9906, 0.06], ["S", 0.4924, 0.6572, 0.0017], ["S", 0.4923, 0.6576, 0.1188], ["W", 0.6589, 0.1572, 0.0598], ["S", 0.326, 0.8243, 0.0013], ["S", 0.3249, 0.8243, 0.1182], ["W", 0.8261, 0.4904, 0.0595], ["S", 0.492, 0.1574, 0.0011], ["S", 0.4921, 0.1565, 0.1184], ["W", 0.9917, 0.8238, 0.0602], ["S", 0.6583, 0.4907, 0.0016], ["S", 0.6596, 0.4901, 0.1182], ["W", 0.9927, 0.3242, 0.0598], ["S", 0.6589, 0.9903, 0.0013], ["S", 0.6588, 0.991, 0.1186], ["O", 0.6597, 0.4156, 0.677], ["O", 0.3917, 0.8834, 0.6153], ["Si", 0.0973, 0.939, 0.78], ["Si", 0.8936, 0.9501, 0.8648], ["O", 0.6936, 0.8223, 0.7163], ["Si", 0.0503, 0.1329, 0.3197], ["O", 0.7961, 0.1885, 0.4053], ["N", 0.7956, 0.3996, 0.7651], ["O", 0.8806, 0.4889, 0.5297], ["O", 0.0312, 0.3628, 0.7704], ["Si", 0.7468, 0.7238, 0.4953], ["Si", 0.5094, 0.4073, 0.6793], ["Si", 0.9465, 0.726, 0.7366], ["O", 0.201, 0.2149, 0.4925], ["Si", 0.3588, 0.7226, 0.3757], ["Si", 0.6481, 0.901, 0.6764], ["O", 0.5219, 0.2715, 0.8033], ["O", 0.5783, 0.8092, 0.6255], ["O", 0.9711, 0.961, 0.9181], ["O", 0.1301, 0.2975, 0.6013], ["O", 0.6593, 0.3405, 0.2223], ["O", 0.1788, 0.7445, 0.2547], ["O", 0.6955, 0.5385, 0.333], ["O", 0.4107, 0.9393, 0.491], ["N", 0.0119, 0.0495, 0.2635], ["Si", 0.5069, 0.5376, 0.5019], ["O", 0.3271, 0.0314, 0.6526], ["Si", 0.7644, 0.2959, 0.44], ["N", 0.4155, 0.3674, 0.6227], ["N", 0.4555, 0.3704, 0.5174], ["O", 0.41, 0.2846, 0.7176], ["O", 0.0042, 0.9768, 0.5199], ["Si", 0.7196, 0.6404, 0.8212], ["Si", 0.6505, 0.3767, 0.347], ["Si", 0.4812, 0.1082, 0.5018], ["N", 0.2498, 0.1573, 0.8922], ["O", 0.7792, 0.0543, 0.6591], ["Si", 0.4764, 0.303, 0.5728], ["Si", 0.7966, 0.7053, 0.3246], ["O", 0.3321, 0.4163, 0.3274], ["O", 0.2025, 0.3191, 0.8192], ["O", 0.9555, 0.1811, 0.524], ["O", 0.3527, 0.3283, 0.4151], ["Si", 0.0555, 0.8607, 0.5198], ["O", 0.7629, 0.7807, 0.2755], ["O", 0.0182, 0.344, 0.8744], ["N", 0.9815, 0.0988, 0.4319], ["O", 0.7383, 0.3309, 0.3111], ["O", 0.2579, 0.0793, 0.7787], ["O", 0.3845, 0.7118, 0.55], ["N", 0.0701, 0.7639, 0.7832], ["O", 0.3878, 0.7216, 0.2206], ["Si", 0.416, 0.7444, 0.6081], ["Si", 0.2744, 0.4006, 0.632], ["N", 0.7821, 0.6595, 0.7604], ["Si", 0.1849, 0.6958, 0.7809], ["O", 0.233, 0.5573, 0.3786], ["Si", 0.2981, 0.9693, 0.5938], ["Si", 0.7746, 0.1977, 0.6447], ["O", 0.7095, 0.4979, 0.845], ["O", 0.2218, 0.3859, 0.6913], ["Si", 0.7973, 0.374, 0.2541], ["Si", 0.3525, 0.2632, 0.4695], ["O", 0.7962, 0.7767, 0.8558], ["Si", 0.2355, 0.5424, 0.6928], ["O", 0.8724, 0.2816, 0.2433], ["Si", 0.9358, 0.1873, 0.3884], ["O", 0.3304, 0.845, 0.7868], ["O", 0.9148, 0.5406, 0.2496], ["Si", 0.8749, 0.3007, 0.7497], ["O", 0.6257, 0.6585, 0.54], ["Si", 0.6912, 0.3556, 0.8171], ["N", 0.0362, 0.0122, 0.8221], ["O", 0.6046, 0.1417, 0.6439], ["Si", 0.7346, 0.1019, 0.8271], ["O", 0.3639, 0.5412, 0.4869], ["N", 0.9688, 0.7726, 0.3075], ["N", 0.4156, 0.1242, 0.5595], ["Si", 0.6351, 0.7204, 0.4167], ["O", 0.5334, 0.5569, 0.6997], ["N", 0.0543, 0.2862, 0.343], ["Si", 0.8606, 0.9346, 0.4101], ["O", 0.3172, 0.824, 0.4056], ["O", 0.9907, 0.8079, 0.2169], ["Si", 0.7574, 0.3351, 0.5496], ["O", 0.6869, 0.3547, 0.404], ["N", 0.1833, 0.5822, 0.8263], ["O", 0.0125, 0.8965, 0.7256], ["O", 0.7217, 0.2422, 0.8457], ["O", 0.1938, 0.5213, 0.2818], ["N", 0.621, 0.5891, 0.4528], ["Si", 0.0168, 0.5151, 0.497], ["N", 0.1049, 0.4567, 0.5344], ["Si", 0.4631, 0.016, 0.6701], ["O", 0.8921, 0.0389, 0.3517], ["O", 0.1963, 0.1464, 0.3411], ["Si", 0.0173, 0.7064, 0.2573], ["Si", 0.1112, 0.4026, 0.8242], ["N", 0.6681, 0.2279, 0.4959], ["Si", 0.6399, 0.669, 0.7408], ["N", 0.8465, 0.2744, 0.5875], ["Si", 0.9316, 0.8684, 0.2607], ["N", 0.5116, 0.9099, 0.7039], ["N", 0.1889, 0.6323, 0.7243], ["O", 0.8924, 0.7273, 0.5072], ["Si", 0.0107, 0.3035, 0.5659], ["O", 0.1436, 0.8798, 0.4662], ["N", 0.779, 0.781, 0.3771], ["O", 0.931, 0.4171, 0.4486], ["O", 0.503, 0.7298, 0.3954], ["O", 0.5722, 0.6307, 0.7974], ["Si", 0.1763, 0.1705, 0.8423], ["O", 0.9239, 0.614, 0.6924], ["Si", 0.4799, 0.9447, 0.7636], ["Si", 0.2018, 0.4479, 0.333], ["O", 0.4698, 0.0832, 0.7347], ["Si", 0.2867, 0.6896, 0.2679], ["N", 0.3109, 0.5808, 0.6347], ["N", 0.1783, 0.6609, 0.4824], ["O", 0.4046, 0.1519, 0.4583], ["O", 0.3787, 0.7673, 0.3176], ["O", 0.6465, 0.3652, 0.5794], ["O", 0.5741, 0.9805, 0.812], ["Si", 0.2617, 0.8314, 0.4616], ["N", 0.7463, 0.8573, 0.4592], ["Si", 0.0345, 0.1175, 0.493], ["N", 0.1475, 0.8624, 0.5683], ["Si", 0.3437, 0.2917, 0.3563], ["N", 0.8609, 0.329, 0.687], ["Si", 0.8062, 0.4494, 0.7036], ["O", 0.4807, 0.2848, 0.3392], ["N", 0.8221, 0.0524, 0.8627], ["Si", 0.4145, 0.1855, 0.7599], ["Si", 0.265, 0.5911, 0.5155], ["O", 0.788, 0.1407, 0.7676], ["H", 0.474, 0.7194, 0.2242], ["H", 0.6653, 0.3899, 0.1917], ["H", 0.0894, 0.0952, 0.2374], ["H", 0.9355, 0.3103, 0.2151], ["H", 0.9563, 0.2411, 0.8785], ["H", 0.2088, 0.6233, 0.8612], ["H", 0.3279, 0.2469, 0.9075], ["H", 0.0744, 0.0233, 0.9166]]}, "definitions": "The barrier for holes is the channel's valence edge less the insulator's, and that for electrons is the insulator's conduction edge less the channel's. By our own rule, the glass's valence edge passes over one filled level for every 20 anions, which in oxides usually puts it 0.2 to 0.7 eV under the highest, and with nitrogen can put it further. Its conduction edge passes over up to as many empty levels that are spread over fewer than ten atoms.", "run_times": ["r²SCAN and HSE06 on the channel in our DFT code, 2 runs (3 to 12 atoms): 22 to 28 s each on 16 vCPUs (AMD EPYC, Intel Xeon).", "melt, quench and vibrations of the glass with PET-MAD, 6 runs (118 atoms): 2,823 to 2,901 s each on 4 vCPUs (AMD EPYC).", "r²SCAN relaxation of the glass in our DFT code, 6 runs (118 atoms): 81 to 374 s each on 16 vCPUs (AMD EPYC, Intel Xeon).", "levels of the glass in our DFT code, once with HSE06 and twice with dielectric-dependent PBE0, 6 runs (118 atoms): 159 to 203 s each on 16 vCPUs (AMD EPYC).", "melt and quench of the film with PET-MAD, 16 runs (143 atoms): 2,606 to 3,207 s each on 4 vCPUs (AMD EPYC).", "relaxation of the sheet on the film with PET-MAD and D3, 16 runs (179 atoms): 209 to 434 s each on 4 vCPUs (Intel Xeon).", "r²SCAN+rVV10 relaxation of the stack in our DFT code, 16 runs (179 atoms): 82 to 171 s each on 16 vCPUs (AMD EPYC)."]}